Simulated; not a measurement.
{"formula": "LiMn2Cl6", "space_group": "P1", "property": "magnetic ground state among collinear orders", "method": {"name": "r²SCAN+U (U = 1.7 eV on Mn)", "program": "dft", "known_error": "On oxides and halides with a U in our tests, it told rightly whether a magnet has a net moment or is an antiferromagnet in 158 of 184, missed measured ordered moments by 0.3 μB on average, and gave an order to 10 of 11 that really have none. Its competing phases and elements may have used any of our builds. Put on one zero, their energies agreed within 0.13 meV per atom in nine of ten, but about one magnetic run in fifty ended in another state."}, "notes": ["The moments are spins alone, and a site's is that within a sphere whose radius is about 0.4 of its atom's shortest bond.", "A label such as Mn1 counts that element's sites, in the structure's order.", "In our tests on five chlorides and bromides, the gap in r²SCAN with a U was up to 1.5 eV too narrow.", "With a U, an order of the d orbitals can distort a crystal far more than it really does."], "caution": "Some of these results are doubtful; see the notes after them.", "structure": {"cell": {"a": 6.203, "b": 6.227, "c": 6.75, "alpha": 88.95, "beta": 62.94, "gamma": 61.95}, "sites": [["Li", "1a", 0, 0, 0], ["Mn", "1a", 0.3674, 0.3267, 0.96], ["Mn", "1a", 0.9942, 0.5331, 0.5145], ["Cl", "1a", 0.1931, 0.1154, 0.2129], ["Cl", "1a", 0.2053, 0.2455, 0.7333], ["Cl", "1a", 0.5059, 0.41, 0.2043], ["Cl", "1a", 0.516, 0.5682, 0.7281], ["Cl", "1a", 0.8604, 0.9273, 0.7297], ["Cl", "1a", 0.88, 0.7262, 0.2262]], "relaxed_in": "r²SCAN+U (U = 1.7 eV on Mn)", "starting_structure": "a calculated one from the Alexandria database"}, "values": {"magnetic_order": "antiferromagnetic", "kind_of_order_is_decided_in_this_method": true, "net_moment_μB_per_formula_unit": 0.0, "site_moments_μB": {"Mn1": [3.84, -3.84], "Mn2": [4.41, -4.41], "Cl3": [0.07, -0.07], "Cl1": [0.07, -0.07]}, "list_of_orders_from_another_structure_or_filling": [{"order": "spins opposed in all of the Mn–Mn pairs at 3.19 Å and none at 4.47 Å", "energy_meV_per_magnetic_atom": -0.3}, {"order": "parallel spins", "energy_meV_per_magnetic_atom": 0}, {"order": "the ground state's order (spins opposed in all of the Mn–Mn pairs at 3.19 Å and 1/3 at 4.47 Å)", "energy_meV_per_magnetic_atom": 12.0}, {"order": "spins opposed in 1/4 of the Mn–Mn pairs at 3.19 Å and 1/4 at 4.47 Å", "energy_meV_per_magnetic_atom": 12.9}]}, "ground_state": {"method": "r²SCAN+U", "program": "dft", "energy_above_hull_meV_per_atom": 37}, "notes_on_the_results": {"notes": ["By their coarse meshes of k-points, the list's energies can be several meV off.", "The runs in the list of orders had another structure, spin state or filling of the orbitals than the ground state, so their energies don't measure the coupling of its spins.", "The crystal's relaxation began in space group R3 with 9 atoms in the primitive cell, and didn't keep that symmetry.", "Spins are opposed in all of the Mn1–Mn2 pairs at 3.24 Å and in none at 4.41 Å. The spins form (0 1 −1) layers 1.6 to 3.0 Å apart, two up and two down.", "This is the lowest state found from 14 collinear starts. The list's distances and energies, per Mn, are from rougher runs with fewer k-points, on the structure to which parallel spins first relaxed. With the two compared states relaxed and with the full k-points, this state lies 12.0 meV per Mn below parallel spins. The order that is lowest in the list has no final run to set against this one, so the pattern of the opposed spins is in doubt. The list leaves out further states, from +14.5 up.", "This order ends lower than in the list, after a relaxation that strains the crystal by up to 4.3% and shifts atoms by up to 0.12 Å.", "Parallel spins gain 56 meV per Mn on leaving the crystal's symmetry, under which the electrons share a degenerate level's orbitals equally. That comes from filling some of those orbitals rather than others, together with the distortion, and mostly from the filling if the atoms hardly move. The comparison of the orders allows for it.", "The electrons with a U may settle in several states, and this is the lowest that a search found in this cell. The orbitals with a U have less symmetry than the starting structure, and the atoms were free to follow."]}}